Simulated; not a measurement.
{"formula": "RbNaAsS3", "space_group": "C2/m", "property": "effective masses", "method": {"name": "r²SCAN+rVV10 without spin–orbit coupling or phonons, as the bare bands' conductivity masses, averaged over each edge's carriers at 300 K", "program": "The DFT code and BoltzTraP2 26.3.1", "known_error": "In our tests against HSE06 with spin–orbit coupling, r²SCAN's mean masses were 8% off for the electrons of 12 semiconductors and 13% off for the holes of nine, which were mostly too light."}, "notes": ["A carrier's mass is the harmonic mean over directions.", "The distance to the next band is the least at one k-point, among the states within 0.1 eV of the edge.", "Coordinates of k are in the reciprocal axes of the conventional cell.", "The remaining notes are on the crystal's structure and ground state.", "The gap in r²SCAN+rVV10 is typically 20 to 30% too narrow, by our tests."], "structure": {"cell": {"a": 7.756, "b": 12.105, "c": 7.66, "beta": 107.25}, "sites": [["Rb", "4g", 0, 0.1523, 0], ["Na", "4h", 0, 0.3177, 0.5], ["As", "4i", 0.4411, 0, 0.8247], ["S", "4i", 0.3245, 0, 0.2705], ["S", "8j", 0.215, 0.3514, 0.2572]], "relaxed_in": "r²SCAN+rVV10", "starting_structure": "a calculated one, made by putting other elements into a structure from the Materials Project or the Crystallography Open Database and relaxing it with the learned potential PET-OMat"}, "values": {"electron_mass_mₑ": 0.74, "electron_masses_by_direction_mₑ": {"at 10° from [101]": 0.47, "along b": 0.6, "at 9° from [10−1]": 3.3}, "electron_density_of_states_mass_mₑ": 0.92, "effective_density_of_conduction_states_at_300_K_per_cm3": 2.2e+19, "conduction_bottom_at": "zone-boundary point k = (0, 0, 0.5)", "distance_to_the_next_conduction_band_eV": 1.4, "hole_mass_mₑ": 2.2, "hole_masses_by_direction_mₑ": {"along c": 0.82, "along b": 12, "normal to the bc plane": 27}, "hole_density_of_states_mass_mₑ": 6.8, "effective_density_of_valence_states_at_300_K_per_cm3": 4.5e+20, "valence_top_at": "near k = (0, 0.67, 0.5)", "distance_to_the_next_valence_band_eV": 0.11}, "ground_state": {"method": "r²SCAN+rVV10", "program": "dft", "energy_above_hull_meV_per_atom": 69, "magnetic_order": "none"}, "run_times": {"this_property": ["r²SCAN+rVV10 single point with band energies, 5 runs (12 atoms, 30 k-points): from 8 s (bands at 55 k-points) to 26 s (bands at 279 k-points) on 16 vCPUs (Intel Xeon), summing to 99 s.", "r²SCAN+rVV10 single point with band energies (12 atoms, 30 k-points, bands at 1 k-point): 12 s on 4 vCPUs (Intel Xeon).", "BoltzTraP2, band interpolation and Boltzmann transport (12 atoms, 5 bands, 555 irreducible k-points): 6 s on 4 vCPUs (AMD EPYC).", "Together these used 28 vCPU-minutes."]}}